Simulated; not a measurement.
{"formula": "La3CuSnSe7", "space_group": "P6_3", "property": "surface energy and band edges", "of": {"face": "(1 0 -1 0)", "termination": "half a plane of Cu, with Se at 0.80 Å beneath it as cut"}, "method": {"name": "r²SCAN+rVV10 on a slab, with HSE06 for the band edges that are marked so", "program": "dft", "known_error": "In our tests on ten faces, ionisation energies were on average 0.4 eV off in HSE06 and 0.8 in r²SCAN, and up to 1.1 and 1.7 too low (MgO), and seven faces' affinities 0.3 and 0.4 eV off on average, and up to 0.9 and 1.2; the surface energy is untested."}, "notes": ["The band edges are the crystal's own, and leave out the face's states in the gap.", "The cut leaves half of one plane on each side, and a face that ends in a whole plane can have very different values.", "The cut breaks 8.9 La–Se (2.96 to 3.26 Å) and 3.0 Cu–Se (2.37 Å) bonds per nm², besides 5.9 La–Cu (3.34 Å) contacts, for the two new faces together.", "The slab is bare and stoichiometric. A learned potential (PET-OMat) chose its cut and starting positions, from which r²SCAN+rVV10 relaxed it, with its middle held. A reconstruction may have been missed.", "The values leave out spin–orbit coupling.", "The remaining notes are on the crystal's structure and ground state.", "r²SCAN+rVV10 puts Cu's and Ag's filled d levels too high, so such a compound's gap is typically 0.6 to 1.1 eV too narrow, and can close."], "caution": "Some of these results are doubtful; see the notes after them.", "structure": {"cell": {"a": 10.719, "c": 6.313}, "sites": [["La", "6c", 0.1372, 0.3561, 0], ["Cu", "2a", 0, 0, 0.4624], ["Sn", "2b", "1/3", "2/3", 0.5805], ["Se", "2b", "1/3", "2/3", 0.1865], ["Se", "6c", 0.0858, 0.5702, 0.7452], ["Se", "6c", 0.099, 0.2532, 0.475]], "relaxed_in": "r²SCAN+rVV10", "starting_structure": "a calculated one from the Materials Project", "slab": {"atoms": 72, "thickness_A": 27.8, "surface_cell": {"a": 6.31, "b": 10.72, "gamma": 90.0}}}, "values": {"surface_energy_J_per_m2": 0.76, "ionisation_energy_eV": 5.4, "electron_affinity_eV": 3.82, "ionisation_energy_hse06_eV": 5.71, "electron_affinity_hse06_eV": 3.53, "gap_at_face_eV": 1.31, "filled_surface_states_above_valence_top_eV": 0.27, "tensile_surface_stress_averaged_over_directions_N_per_m": 0.2, "outer_atoms_move_out_from_slab_middle_A": {"Cu": -0.91}}, "ground_state": {"method": "r²SCAN+rVV10", "program": "dft", "energy_above_hull_meV_per_atom": 0, "magnetic_order": "none"}, "notes_on_the_results": {"notes": ["Relaxing forms new Cu–Se bonds of 2.38 Å in place of severed ones.", "It moves Cu atoms by up to 1.6 Å, so the values are of a face that has rearranged, and may no longer end as it was cut.", "Another cut of this face gives 0.68 J/m²."]}, "run_times": {"this_property": ["The learned potential PET-OMat, first guess at the structure, which DFT may not use (24 atoms): 9 s on 4 vCPUs (AMD EPYC).", "The learned potential PET-OMat, screening and relaxations of candidate slabs, 4 runs (at most 128 atoms): from 1.7 min (1 face) to 11 min (14 faces) on 16 vCPUs, summing to 16 min.", "r²SCAN+rVV10 relaxation in a fixed cell, 11 runs (cell with vacuum): from 39 s (48 atoms, 4 k-points, 5 steps) to 13 min (144 atoms, 6 k-points, 8 steps) on 16 vCPUs (AMD EPYC), summing to 39 min.", "r²SCAN+rVV10 single point, 31 runs: from 20 s (48 atoms, 4 k-points, cell with vacuum) to 6.2 min (72 atoms, 30 k-points, cell with vacuum) on 16 vCPUs (AMD EPYC), summing to 68 min.", "r²SCAN+rVV10 single point, 3 runs (24 atoms): from 23 s (16 k-points) to 50 s (20 k-points) on 4 vCPUs (AMD EPYC), summing to 1.9 min.", "r²SCAN+rVV10 single point, 3 runs (144 atoms, 18 k-points, cell with vacuum): 6.4 to 16 min each on 32 vCPUs, summing to 35 min.", "r²SCAN+rVV10 single point with band energies, 4 runs (cell with vacuum): from 2.4 min (72 atoms, 8 k-points, bands at 14 k-points) to 14 min (144 atoms, 6 k-points, bands at 10 k-points) on 16 vCPUs (AMD EPYC), summing to 32 min.", "r²SCAN+rVV10 single point with band energies, 2 runs (24 atoms, bands at 1 k-point): 24 s (16 k-points) and 41 s (36 k-points) on 4 vCPUs (AMD EPYC).", "HSE06 single point with band energies (24 atoms, 36 k-points, bands at 3 k-points): 91 s on 32 vCPUs (AMD EPYC).", "HSE06 single point, 4 runs (cell with vacuum): from 2.1 min (48 atoms, 4 k-points) to 8.4 min (96 atoms, 2 k-points) on 16 vCPUs (AMD EPYC), summing to 16 min.", "Together these used 65 vCPU-hours.", "These runs were for 8 cuts of its faces together."]}}